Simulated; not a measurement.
{"formula": "In2O3", "space_group": "R3m", "property": "effective masses", "method": {"name": "r²SCAN without spin–orbit coupling or phonons, as the bare bands' conductivity masses, averaged over each edge's carriers at 300 K", "program": "The DFT code and BoltzTraP2 26.3.1"}, "notes": ["A carrier's mass is the harmonic mean over directions.", "The distance to the next band is the least at one k-point, among the states within 0.1 eV of the edge.", "Coordinates of k are in the reciprocal axes of the conventional cell.", "The remaining notes are on the crystal's structure and ground state.", "The gap of an oxide of Zn, Cd, In or tetravalent Sn in r²SCAN is often half the real one."], "caution": "Some of these results are doubtful; see the notes after them.", "values": {"electron_mass_mₑ": 0.18, "electron_masses_by_direction_mₑ": {"in the ab plane": 0.19, "along c": 0.18}, "electron_density_of_states_mass_mₑ": 0.18, "effective_density_of_conduction_states_at_300_K_per_cm3": 1.9e+18, "conduction_bottom_at": "Γ", "distance_to_the_next_conduction_band_eV": 4.02, "hole_mass_mₑ": 2.5, "hole_masses_by_direction_mₑ": {"in the ab plane": 2.7, "along c": 2.3}, "hole_density_of_states_mass_mₑ": 10, "effective_density_of_valence_states_at_300_K_per_cm3": 7.9e+20, "valence_top_at": "near k = (0.25, 0.36, 1.06)", "distance_to_the_next_valence_band_eV": 0.2}, "measured": ["Measured on In2O3 (cubic, Ia-3): electron mass 0.3 m_e.", "Measured on In2O3 (Ia-3): electron mass 0.3 m_e (density-of-states).", "Measured on In2O3 (Ia-3): electron mass 0.3 m_e (crystalline)."], "structure": {"cell": {"a": 3.507, "c": 18.909}, "sites": [["In", "3a", 0, 0, 0], ["In", "3a", 0, 0, 0.4977], ["O", "3a", 0, 0, 0.1161], ["O", "3a", 0, 0, 0.3415], ["O", "3a", 0, 0, 0.8868]], "relaxed_in": "r²SCAN", "starting_structure": "a calculated one from the Open Quantum Materials Database"}, "ground_state": {"method": "r²SCAN", "program": "dft", "energy_above_hull_meV_per_atom": 109, "magnetic_order": "none"}, "notes_on_the_results": {"notes": ["The gap of these bands, 1.12 eV, is well under HSE06's with spin–orbit coupling, 2.03, so a light band's mass is probably too light.", "The remaining notes are on the crystal's structure and ground state.", "The crystal lies 109 meV per atom above another structure of this formula, a measured one (COD 2310009) in space group Ia-3."], "on_the_method": {"known_error": "These bands' gap is far from HSE06's, which our tests don't cover, and a light band's mass can then be off by a factor of two or more."}}, "run_times": {"this_property": ["r²SCAN single point with band energies, 6 runs (5 atoms, 196 k-points): from 7 s (bands at 1 k-point) to 20 s (bands at 297 k-points) on 4 vCPUs (Intel Xeon), summing to 88 s.", "BoltzTraP2, band interpolation and Boltzmann transport (5 atoms, 4 bands, 622 irreducible k-points): 12 s on 4 vCPUs (AMD EPYC).", "Together these used 6.7 vCPU-minutes."]}}